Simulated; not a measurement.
{"formula": "HgZnTe2", "space_group": "Pmc2_1", "property": "refractive index and optical absorption", "method": {"name": "r²SCAN+rVV10 by independent particles, moved to HSE06's gap, without excitons, local fields, phonons or spin–orbit coupling", "program": "dft", "known_error": "In our tests on 54 crystals with direct gaps over 1.2 eV, it missed the refractive index measured below the gap by 3% on average, while Abbe numbers were about a quarter too high, and absorption near the edge was often only half the measured."}, "notes": ["If p, d or f levels of Hg and Te form a band edge, spin–orbit coupling mixes them, which can shrink the spread between polarisations.", "The onsets share the error of HSE06's gap. In our tests on 150 semiconductors to which it gave 1 to 4 eV, HSE06 missed the measured gap by 0.3 eV on average, and was up to about 1 eV too narrow in ionic ones.", "The remaining notes are on the crystal's structure and ground state.", "The ground state's two gaps alone don't show whether spin–orbit coupling has inverted the bands.", "Without spin–orbit coupling, a narrow gap in r²SCAN+rVV10 of a compound of Sb, Te, Hg or Tl can be too wide as well as too narrow.", "With spin–orbit coupling a gap in r²SCAN+rVV10 is usually too narrow, unless the bands are inverted, so it needn't be nearer the real one than the gap without."], "caution": "Some of these results are doubtful; see the notes after them.", "structure": {"cell": {"a": 4.421, "b": 7.71, "c": 7.327}, "sites": [["Hg", "2a", 0, 0.1731, 0], ["Zn", "2b", 0.5, 0.3364, 0.4907], ["Te", "2a", 0, 0.1769, 0.3834], ["Te", "2b", 0.5, 0.3497, 0.8512]], "relaxed_in": "r²SCAN+rVV10", "starting_structure": "a calculated one from the Alexandria database"}, "values": {"refractive_index_at_long_wavelengths": 3.01, "electronic_permittivity": 9.07, "refractive_index_at_589_nm": 3.34, "refractive_index_at_589_nm_by_polarisation": {"along a": 3.32, "along b": 3.35, "along c": 3.36}, "birefringence_at_long_wavelengths": 0.043, "birefringence_at_589_nm": 0.043, "abbe_number": null, "onset_of_direct_absorption_at_1_per_μm_eV": 1.12, "onset_above_band_gap_eV": 0.12, "onset_of_direct_absorption_at_10_per_μm_eV": 2.38, "direct_absorption_at_589_nm_per_μm": 6.7, "efficiency_of_an_ideal_solar_cell_0.5_μm_thick_by_direct_absorption_percent": 28.1}, "ground_state": {"method": "r²SCAN+rVV10", "program": "dft", "energy_above_hull_meV_per_atom": 13, "magnetic_order": "none"}, "notes_on_the_results": {"notes": ["Every transition is moved up by 0.44 eV, which makes the least direct gap 1.00 eV, as in HSE06. That is also its band gap.", "The transition across r²SCAN+rVV10's least direct gap, at Γ, is allowed: its Kane energy 2|p|²/m is 3.65 eV, as a mean over polarisations (11 along a, 0.00 along b and 0.00 along c). Another strong transition lies only 0.09 eV higher, and isn't counted.", "Some polarisation reaches 1 per μm at 1.05 eV, and at 1.22 eV all of them do, a spread of 0.17 eV. By axis, it is first reached at 1.05 eV along a, 1.12 eV along b and 1.22 eV along c.", "Up to 8 eV, the mean ε₂, smoothed, has peaks of 12 at 3.5 eV and 12 at 5.9 eV.", "Light of 589 nm lies above the direct gap, so the index there is the real part of a complex one, which we haven't tested and which can change fast with the wavelength. The mean index rises by 0.3116 from 656 to 486 nm, for an Abbe number of 7.5, which doesn't count, since the crystal absorbs at or near those wavelengths.", "Sunlight (AM1.5G) offers 48.4 mA/cm² above the band gap of 1.00 eV, of which a film 500 nm thick on a mirror, with no reflection at its front, absorbs 43.4. With only the radiative loss of a perfect absorber with that gap, a film's efficiency would be 28.1%.", "Spin–orbit coupling, which is left out, narrows the least direct gap by 0.27 eV, and may move the onsets by as much. The absorption at 589 nm could then be much stronger.", "The remaining notes are on the crystal's structure and ground state.", "Another structure of this formula, one built by analogy in space group I-42d, lies 10 meV per atom below the crystal."]}, "run_times": {"this_property": ["HSE06 single point with band energies (8 atoms, 72 k-points, bands at 1 k-point): 43 s on 16 vCPUs (AMD EPYC).", "r²SCAN+rVV10 single point with independent-particle optics, 2 runs (8 atoms, 128 k-points): 48 s (1 k-point for the optics, 14 empty bands) and 6.9 min (44 empty bands) on 4 vCPUs (AMD EPYC).", "Together these used 42 vCPU-minutes."]}}